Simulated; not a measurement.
{"formula": "Sr2Nb2O7", "space_group": "Cmcm", "property": "point defect", "of": {"defect": "Sr vacancy", "site": ["Sr", "4c", 0, 0.5528, 0.25]}, "method": {"name": "r²SCAN supercell at one k-point, searched from several starting structures in PBEsol, corrected for its size, and set against HSE06's band edges", "program": "VASP 6.6.1, with our DFT code for the band edges and the permittivity, and pydefect 0.10.1 for the correction"}, "notes": ["Only the nearest neighbours are listed, so longer bonds may be left out.", "The remaining notes are on the crystal's structure and ground state.", "The gap in r²SCAN is typically 20 to 30% too narrow, by our tests."], "caution": "Some of these results are doubtful; see the notes after them.", "structure": {"cell": {"a": 3.968, "b": 27.192, "c": 5.706}, "sites": [["Sr", "4c", 0, 0.2881, 0.25], ["Sr", "4c", 0, 0.5528, 0.25], ["Nb", "4c", 0, 0.1608, 0.25], ["Nb", "4c", 0, 0.9444, 0.25], ["O", "4a", 0, 0, 0], ["O", "4c", 0, 0.4528, 0.25], ["O", "4c", 0, 0.6504, 0.25], ["O", "8f", 0, 0.0997, 0.0071], ["O", "8f", 0, 0.2072, 0.0117]], "relaxed_in": "r²SCAN", "starting_structure": "a guess, made by putting other elements into another crystal's structure, and relaxing or resizing it with learned potentials"}, "values": {"stable_charges": null, "transition_levels": null, "formation_energy_with_fermi_level_at_valence_band_top_eV": null, "formation_energy_with_fermi_level_in_mid_gap_eV": null}, "ground_state": {"method": "r²SCAN", "program": "our DFT code", "energy_above_hull_meV_per_atom": 6, "magnetic_order": "none"}, "notes_on_the_results": {"notes": ["By its imaginary polar vibration the perfect crystal would distort at 0 K, and these numbers are for the undistorted form.", "Charges from +2 to −2 were calculated, in a supercell of 88 atoms whose images lie 9.8 Å apart. There, at one mean-value k-point, away from Γ, VASP relaxed 44 defect structures with PBEsol, and then, with r²SCAN, the best at each charge that the defect held. A relaxation stops, often at its first step in the second functional, once it is predicted to gain under 4 meV more in the first or 8 meV in the second, and that gain is counted. One that runs out of steps may have up to 50 meV left. The size correction (after Kumagai and Oba) uses a static permittivity taken as 23 to over 200 by axis. In our DFT code's perturbation theory with r²SCAN a polar vibration is imaginary, at 61i cm⁻¹, so the crystal has no static permittivity of its own, and that vibration is taken as real and very soft. Of two sites it is on the one that is lowest at a charge of −2, by 0.86 eV in PBEsol. Its other charges were started only there, and on another site its levels may differ.", "The band edges are HSE06's, by our DFT code, 3.8 eV apart. Aligned by the mean electrostatic potential, HSE06's valence-band top lies 0.74 eV below r²SCAN's, and its conduction-band bottom 0.29 eV above r²SCAN's, whose gap is 2.79 eV with the supercell's settings. Unless it is said below, a deep level stays put while those edges move, so its depth changes by that edge's shift.", "The defect's levels aren't settled, since at a charge of +1 a run didn't finish or didn't settle.", "The study goes on without counting those runs of the defect, so none of the numbers below is settled. That leaves no calculated state at a charge of +1, though one there may be stable. It may lie far lower, so any formation energy below may be far too high, and any charge beyond those that were calculated is a guess. Started from the distortion around one of the defect's states, the perfect supercell falls by 0.65 eV in PBEsol, and each state's energy may hold a gain of that kind. As the Fermi level rises through the gap, the defect's charge goes from +2 to 0, then −2. (+2/0) isn't settled: at a charge of +1, a state that holds its electron may be missing. Whatever that state's energy, the charges +2 and 0 cross 0.79 eV above the valence-band top and 3.02 eV below the conduction-band bottom. The charge of 0 may not be stable at all, since the state at a charge of +1 may lie lower. (0/−2) isn't settled: at a charge of −1, not every starting structure settled in the search for a distortion that traps its hole. Whatever that state's energy, the charges 0 and −2 cross 1.13 eV above the valence-band top and 2.68 eV below the conduction-band bottom. The charge of 0 may not be stable at all, since the state at a charge of −1 may lie lower.", "At a charge of −2, its 12 nearest O (at first 2.65 to 2.86 Å away) move about 0.1 Å outwards. At a charge of 0, one O atom nearby moves 1.3 Å towards the site, and then has 1 O at 1.50 Å, while one other O atom moves 1.2 Å towards the site. At a charge of +2, one O atom nearby moves 1.4 Å towards the site, and then has 1 Nb at 1.86 Å and 1 Sr at 2.54 Å, while 2 other O atoms move 1.2 to 1.3 Å, and 4 atoms have between them formed 2 O–O bonds of 1.50 Å.", "Formation energy, not settled: 1.35 eV with the Fermi level in mid-gap (1.31 eV at the valence-band top and −2.46 eV at the conduction-band bottom), under the conditions of growth that favour the defect most, with a chemical potential, counted from the element at 0 K, of −5.89 eV for Sr, in equilibrium with O₂ gas at 1000 K and 1 bar and solid SrNb₂O₆ from the Materials Project. Under the conditions that favour it least, it costs 2.83 eV more. Where the energy is below zero, the defect would form until it had moved the Fermi level.", "At a charge of +2 and 0 at least one starting structure didn't settle, or rearranged the whole cell, and is left out. At a charge of 0 or above, the vacancy's holes can bond the anions around it in many ways. So further starting structures brought those anions together, or moved one towards the empty site. The most promising new structures, if any, were also relaxed in r²SCAN, and count where it finds them clearly lower. A still lower one isn't ruled out. Not every starting structure settled in the search for a distortion that traps a hole at a charge of −2, so a lower state at a charge of −1 may have been missed.", "These further numbers aren't settled. By r²SCAN's own states, at +2, 0, −1 and −2, (−1/−2) lies 1.59 eV inside the valence band. A carrier in a wide orbital is counted from its band edge there, and moves with it from r²SCAN to HSE06. The energy of so spread an electron depends on the cell. At its one k-point, the perfect crystal's lowest empty level lies 0.30 eV above the conduction-band bottom. At a charge of −1 the search for a trapped hole found one that is bound by 1.38 eV, but without the hole that structure relaxes in PBEsol to 0.43 eV below the counted one at −2. The distortion that traps the hole costs 0.53 eV, so that its light would peak at 1.90 eV. With a calculated band mass of 0.69 free-electron masses, a hydrogen-like model would bind the electron at a charge of +1 by under 0.01 eV.", "The remaining notes are on the crystal's structure and ground state.", "The crystal lies 6 meV per atom above another structure of this formula, in space group Pna2_1."], "on_the_method": {"known_error": "This sort of defect wasn't checked systematically, but donors' levels deeper than 0.1 eV were 0.4 eV from measured ones on average, and anion vacancies' 0.6 eV; formation energies were 0.5 eV off for Schottky and Frenkel pairs, nearly all in halides, and a like calculation of neutral oxygen vacancies was 0.8 eV off."}}, "run_times": {"this_property": ["Our DFT code, r²SCAN single point (22 atoms, 40 k-points): 19 s on 4 vCPUs (Intel Xeon).", "Our DFT code, HSE06 single point with band energies (22 atoms, 48 k-points, bands at 3 k-points): 3.0 min on 16 vCPUs (Intel Xeon).", "Our DFT code, r²SCAN single point with band energies (22 atoms, 100 k-points, bands at 4 k-points): 27 s on 4 vCPUs (Intel Xeon).", "Our DFT code, r²SCAN DFPT Γ-point phonons, permittivity and Born charges with their ground state (22 atoms, 60 k-points, further k-points of its own for the field's response): 72 s on 16 vCPUs (AMD EPYC).", "pydefect, finite-size charge corrections, 38 runs: 2 to 23 s each on 4 vCPUs, summing to 3.2 min.", "Its runs, timed or not, include those on the perfect crystal, and any on an element, but not those behind its hull of competing phases."]}}